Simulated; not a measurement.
{"formula": "CoAs2", "space_group": "P2_1/c", "property": "band gap under pressure", "method": {"name": "r²SCAN, from cells of slightly less and more volume with the shape and atoms relaxed, at 0 K", "program": "dft", "known_error": "In our tests of r²SCAN on nine mostly stiff crystals without moments, the gap's dE/d ln V was on average 1.0 eV from the measured one and its dE/dP 7 meV per GPa, though a soft crystal's error per GPa can be many times that."}, "caution": "Some of these results are doubtful; see the notes after them.", "structure": {"cell": {"a": 5.886, "b": 5.847, "c": 5.937, "beta": 115.78}, "sites": [["Co", "4e", 0.2286, 0.0012, 0.2157], ["As", "4e", 0.1571, 0.1344, 0.8259], ["As", "4e", 0.3459, 0.6324, 0.1335]], "relaxed_in": "r²SCAN", "starting_structure": "a measured one from the Crystallography Open Database"}, "values": {"gap_slope_with_pressure_meV_per_GPa": -1.6, "gap_slope_with_log_volume_eV": 0.23, "least_direct_gap_slope_with_log_volume_eV": 0.56, "hydrostatic_bulk_modulus_GPa": 140}, "ground_state": {"method": "r²SCAN", "program": "dft", "energy_above_hull_meV_per_atom": 0, "band_gap_eV": 0.24, "magnetic_order": "none"}, "notes_on_the_results": {"notes": ["With 1% less and more volume (steps of 0.01 in ln V), and the shape and atoms relaxed, the pressure changes by +1.43 and −1.37 GPa, which is a bulk modulus of 140 GPa. Each 1% of volume changes a by 0.31%, b by 0.31% and c by 0.30%, and the angles too.", "The r²SCAN gap changes by −3 meV when squeezed and by +2 meV when stretched, so dE/d ln V is 0.23 eV and dE/dP is −1.6 meV per GPa.", "The least direct gap changes by −6 meV when squeezed and by +5 meV when stretched, so its dE/d ln V is 0.56 eV and its dE/dP is −4.0 meV per GPa.", "A slope of under 1 eV in the volume is within the method's error, so even its sign is unsure.", "The remaining notes are on the crystal's structure and ground state.", "In r²SCAN, a gap as narrow as this crystal's is often half the real one, or less."]}, "run_times": {"this_property": ["r²SCAN relaxation in a fixed cell, 7 runs (12 atoms, 192 k-points): from 9 s (3 steps) to 21 s (5 steps) on 16 vCPUs (AMD EPYC), summing to 99 s.", "r²SCAN single point with band energies, 3 runs (12 atoms, bands at 213 k-points): from 9 s (128 k-points) to 15 s (120 k-points) on 16 vCPUs (AMD EPYC), summing to 39 s.", "Together these used 37 vCPU-minutes."]}}